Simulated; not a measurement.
{"formula": "Ag2(NO3)Br", "space_group": "Pnma", "property": "point defect", "of": {"defect": "S on O's site", "site": ["O", "8d", 0.0719, 0.0363, 0.6178]}, "method": {"name": "HSE06 supercell at one k-point, with the atoms held where r²SCAN left them after a search in PBEsol, and corrected for its size", "program": "VASP 6.6.1, with our DFT code for the band gap and the permittivities, and pydefect 0.10.1 for the correction"}, "notes": ["Charges from +2 to −2 were calculated, in a supercell of 112 atoms whose images lie 12.2 Å apart. There, at one mean-value k-point, away from Γ, VASP relaxed 17 defect structures with PBEsol, and then, with r²SCAN, the best at each charge that the defect held. A relaxation stops, often at its first step in the second functional, once it is predicted to gain under 4 meV more in the first or 8 meV in the second, and that gain is counted. One that runs out of steps may have up to 50 meV left. The size correction (after Kumagai and Oba) uses a static permittivity taken as 9.4 to 9.7 by axis. In our DFT code's perturbation theory with r²SCAN a polar vibration is imaginary, at 61i cm⁻¹, so the crystal has no static permittivity of its own, and that vibration is taken as real and very soft. Of two sites it is on the one that is lowest at a charge of 0, by 0.18 eV in PBEsol. Its other charges were started only there, and on another site its levels may differ.", "An electron that might trap itself beside it wasn't sought.", "The remaining notes are on the crystal's structure and ground state.", "r²SCAN puts Cu's and Ag's filled d levels too high, so such a compound's gap is typically 0.8 to 1.5 eV too narrow, and can close."], "caution": "Some of these results are doubtful; see the notes after them.", "structure": {"cell": {"a": 6.734, "b": 5.08, "c": 13.001}, "sites": [["Ag", "4c", 0.1399, 0.25, 0.2486], ["Ag", "4c", 0.2599, 0.25, 0.9733], ["N", "4c", 0.1456, 0.25, 0.6489], ["Br", "4c", 0.3885, 0.25, 0.4105], ["O", "4c", 0.2882, 0.25, 0.7102], ["O", "8d", 0.0719, 0.0363, 0.6178]], "relaxed_in": "r²SCAN", "starting_structure": "a measured one from the Crystallography Open Database"}, "values": {"stable_charges": null, "transition_levels": null}, "ground_state": {"method": "r²SCAN", "program": "our DFT code", "energy_above_hull_meV_per_atom": 0, "magnetic_order": "none"}, "notes_on_the_results": {"notes": ["By its imaginary polar vibration the perfect crystal would distort at 0 K, and these numbers are for the undistorted form.", "VASP then ran HSE06 on four of the defect's structures and on the perfect cell, with the atoms held. Those are the states that were stable in r²SCAN or might become so, and the hybrid hasn't tested any other charge. The valence-band top is the perfect cell's highest level, moved by r²SCAN's step from its k-point to the true top, and the gap of 3.1 eV is HSE06's by our DFT code.", "Its levels in HSE06 aren't settled, since the study in r²SCAN, with self-interaction taken out, traps a hole on it, and the hybrid binds it less than that study does, and by under 0.6 eV if at all, on a structure from that study.", "Counting from the valence-band top, the study from r²SCAN's energies, in the same gap, has (+1/0) at 0.45 eV; (0/−2) at 2.38 eV. That study's energy at a charge of +1 isn't plain r²SCAN's, whose self-interaction tends to spread a carrier. The trapped hole's energy is taken from its orbital, as calculated in the same structure without that carrier. Not all of that study's levels are settled.", "These further numbers aren't settled. By HSE06's own states, at +1, 0, −1 and −2, (+1/0) lies 0.15 eV above the valence-band top, (0/−1) lies 0.66 eV below the conduction-band bottom and (−1/−2) lies 0.47 eV below the conduction-band bottom."], "on_the_method": {"known_error": "This sort of defect wasn't checked systematically, but donors' levels deeper than 0.1 eV were 0.3 eV from measured ones on average, and anion vacancies' 0.5 eV."}}, "run_times": {"this_property": ["Our DFT code, r²SCAN single point (28 atoms, 24 k-points): 21 s on 4 vCPUs (AMD EPYC).", "Our DFT code, r²SCAN single point (28 atoms, 80 k-points): 11 s on 16 vCPUs (AMD EPYC).", "Our DFT code, HSE06 single point with band energies (28 atoms, 30 k-points, bands at 3 k-points): 4.2 min on 16 vCPUs (AMD EPYC).", "Our DFT code, r²SCAN single point with band energies (28 atoms, 64 k-points, bands at 4 k-points): 11 s on 16 vCPUs (AMD EPYC).", "Our DFT code, r²SCAN DFPT Γ-point phonons, permittivity and Born charges with their ground state (28 atoms, 32 k-points, further k-points of its own for the field's response): 2.0 min on 16 vCPUs (AMD EPYC).", "pydefect, finite-size charge corrections, 20 runs: 2 to 9 s each on 4 vCPUs (AMD EPYC), summing to 66 s.", "Its runs, timed or not, include those on the perfect crystal, and the semilocal search for the defect's structures."]}}